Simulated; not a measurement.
{"formula": "Co2FeS4", "space_group": "Fd-3m", "property": "orbital make-up of the electronic states", "method": {"name": "r²SCAN, with Löwdin's projections of the states", "program": "our DFT code", "known_error": "In our tests on 61 crystals, our DFT code and VASP agreed within 0.05 eV on a centre and 1 point on a share nine times in ten, but another choice of orbitals often changes a share by 10 to 60% of itself, and typically moves a centre by 0.1 eV, or by 0.3 for an early metal's d and 0.7 for a metal's p."}, "notes": ["Our DFT code projects the states on free atoms' orbitals, made orthogonal by Löwdin's method, and our own script averages over energy, so counts and shares are approximate.", "A shell's centre is the mean energy of the middle 80% of its filled states, over all its element's atoms, and its marks are the means around their 10% and 90% points. Its count includes its share of the bonds, so a formally empty shell has one too.", "Energies are from the valence-band top, and states are counted down to −12 eV, or −17 for S 3p. A shell may have gaps between its marks, so its centre is a mean and needn't be a level. Weight in a distant band can pull a mark far out, and the centre too.", "The shares of the highest filled and the lowest empty state are means over any states that are degenerate with them. Those within 0.3 eV can differ, since a flatter band nearby can outweigh that state.", "The rest of the states lies in shells that aren't named, such as most elements' outer s, or in no orbital, as between the atoms. Most metals' empty p shells aren't projected on, so their neighbours' counts and shares take in part of that weight.", "The remaining notes are on the crystal's structure and ground state.", "r²SCAN's large moments can open a gap in a chalcogenide or pnictide of Fe, Co or Ni that is really a metal, as FeSe is, though a real gap may also be over twice as wide.", "r²SCAN can choose the wrong magnetic order, or give one to a crystal that really has none."], "caution": "The crystal's structure or ground state is in some doubt; see the notes after the results.", "structure": {"origin_choice": 2, "cell": {"a": 9.522}, "sites": [["Co", "16c", 0, 0, 0], ["Fe", "8b", 0.375, 0.375, 0.375], ["S", "32e", 0.2371, 0.2371, 0.2371]], "relaxed_in": "r²SCAN", "starting_structure": "a calculated one from the Open Quantum Materials Database"}, "values": {"filled_shells": {"Co 3d": {"electrons_per_atom": 7.7, "centre_eV": -2.19, "lower_mark_eV": -4.7, "upper_mark_eV": -1.1}, "Fe 3d": {"electrons_per_atom": 6.4, "centre_eV": -3.17, "lower_mark_eV": -5.4, "upper_mark_eV": -0.6}, "S 3p": {"electrons_per_atom": 4.6, "centre_eV": -4.37, "lower_mark_eV": -6.6, "upper_mark_eV": -1.6}}, "shares_within_0.3_eV_of_the_valence_band_top_percent": {"Fe 3d": 60, "S 3p": 20, "Co 3d": 15, "the rest": 4}, "shares_within_0.3_eV_of_the_conduction_band_bottom_percent": {"Fe 3d": 45, "Co 3d": 31, "S 3p": 17, "the rest": 8}, "shares_of_the_highest_filled_state_percent": {"Fe 3d": 53, "S 3p": 33, "Co 3d": 11, "the rest": 3}, "shares_of_the_lowest_empty_state_percent": {"Co 3d": 48, "S 3p": 20, "Fe 3d": 20, "the rest": 11}}, "ground_state": {"method": "r²SCAN", "program": "our DFT code", "energy_above_hull_meV_per_atom": 21, "magnetic_order": "antiferromagnetic", "kind_of_order_is_decided_in_this_method": false}, "notes_on_the_results": {"notes": ["The remaining notes are on the crystal's structure and ground state.", "The magnetic order is undecided, since the states that were compared may fill their orbitals differently.", "A distortion to a lower symmetry strains the crystal by up to 0.5% and shifts atoms by up to 0.01 Å, which is averaged out in the structure that is given."]}, "run_times": {"this_property": ["Our DFT code, r²SCAN single point with density of states (14 atoms, 6×6×6 k-mesh, 12×12×12 k-mesh for the density of states, spin-polarised): 99 s on 16 vCPUs (AMD EPYC)."]}}